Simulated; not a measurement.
{"formula": "Mg3Ta2O8", "space_group": "C2/c", "property": "electric field gradients and quadrupole couplings", "method": {"name": "r²SCAN", "program": "dft", "known_error": "In our tests on 74 crystals, 83 quadrupole couplings of various elements lay typically 10% from the measured ones, and within 25% four times in five, though small ones can be far off."}, "notes": ["The gradients are for atoms at rest. Vzz is the tensor's principal value of largest size. A coupling is the size of eQVzz/h, for the isotope's tabulated quadrupole moment Q (Stone, IAEA, INDC(NDS)-0833, 2021). A site's number counts its element's sites in the structure's order.", "Spin–orbit coupling is left out, which can move the gradients at and beside Ta. In our tests it moved some heavy elements' by next to nothing, and Bi's in Bi₂Se₃ by over half.", "The remaining notes are on the crystal's structure and ground state.", "In a wide-gap oxide of Ti, V, Nb, Ta, Mo or W, the gap in r²SCAN is typically 0 to 15% below the measured edge of absorption, by our tests."], "caution": "The crystal's structure or ground state is in some doubt; see the notes after the results.", "structure": {"cell": {"a": 8.895, "b": 8.407, "c": 9.479, "beta": 115.39}, "sites": [["Mg", "4e", 0, 0.2439, 0.25], ["Mg", "8f", 0.1576, 0.4708, 0.9941], ["Ta", "8f", 0.0821, 0.1421, 0.6271], ["O", "8f", 0.0358, 0.1002, 0.105], ["O", "8f", 0.0579, 0.3624, 0.582], ["O", "8f", 0.1488, 0.1423, 0.8548], ["O", "8f", 0.1966, 0.383, 0.3506]], "relaxed_in": "r²SCAN", "starting_structure": "a guess, made by putting other elements into another crystal's structure, and relaxing or resizing it with learned potentials"}, "values": {"sites": {"Mg1": {"Vzz_1e21_V_per_m2": 0.61, "asymmetry": 0.61, "Vzz_axis": "at 60° to its shortest bond (to O)", "isotope": "25Mg", "quadrupole_coupling_size_MHz": 2.93, "highest_NQR_line_MHz": 0.826}, "Mg2": {"Vzz_1e21_V_per_m2": 2.13, "asymmetry": 0.28, "Vzz_axis": "at 85° to its shortest bond (to O)", "isotope": "25Mg", "quadrupole_coupling_size_MHz": 10.2, "highest_NQR_line_MHz": 3.02}, "Ta": {"Vzz_1e21_V_per_m2": -11.0, "asymmetry": 0.33, "isotope": "181Ta", "quadrupole_coupling_size_MHz": 844, "highest_NQR_line_MHz": 179}, "O1": {"Vzz_1e21_V_per_m2": -1.17, "asymmetry": 0.35, "isotope": "17O", "quadrupole_coupling_size_MHz": 0.725, "highest_NQR_line_MHz": 0.213}, "O2": {"Vzz_1e21_V_per_m2": 1.01, "asymmetry": 0.8, "isotope": "17O", "quadrupole_coupling_size_MHz": 0.622, "highest_NQR_line_MHz": 0.17}, "O3": {"Vzz_1e21_V_per_m2": -1.19, "asymmetry": 0.32, "isotope": "17O", "quadrupole_coupling_size_MHz": 0.739, "highest_NQR_line_MHz": 0.217}, "O4": {"Vzz_1e21_V_per_m2": -1.59, "asymmetry": 0.6, "isotope": "17O", "quadrupole_coupling_size_MHz": 0.982, "highest_NQR_line_MHz": 0.278}}}, "ground_state": {"method": "r²SCAN", "program": "dft", "energy_above_hull_meV_per_atom": 57, "magnetic_order": "none"}, "notes_on_the_results": {"notes": ["The remaining notes are on the crystal's structure and ground state.", "Learned potentials relaxed some other structures of this formula and put them higher, and DFT didn't calculate them, so one may still be lower."]}, "run_times": {"this_property": ["r²SCAN single point with electric field gradients (26 atoms, 144 k-points): 11 s on 16 vCPUs (AMD EPYC)."]}}